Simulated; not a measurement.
{"formula": "TiCr5Ga2", "space_group": "P-4m2", "property": "band gap", "method": {"name": "HSE06, without phonons or spin–orbit coupling", "program": "dft", "known_error": "In our tests HSE06 closed several narrow gaps, of up to 0.3 eV, and an optical one of 0.75 eV. A zero can also be false where the real crystal has a lower symmetry."}, "notes": ["The remaining notes are on the crystal's structure and ground state.", "r²SCAN puts the magnetic metals Cr, Fe and Co too low in energy beside many of their compounds, so one that has been made can seem unstable, most of all where that element is among its competing phases.", "r²SCAN can give a metal moments that are too large, or that the real one lacks, and can choose the wrong order.", "r²SCAN's large moments on Cr made several metals' volumes over 5% too large in our tests."], "caution": "The crystal's structure or ground state is in some doubt; see the notes after the results.", "structure": {"cell": {"a": 4.893, "c": 4.815}, "sites": [["Ti", "1a", 0, 0, 0], ["Cr", "1d", 0, 0, 0.5], ["Cr", "4k", 0.2503, 0.5, 0.2484], ["Ga", "2g", 0, 0.5, 0.7438]], "relaxed_in": "r²SCAN", "starting_structure": "a calculated one from the Open Quantum Materials Database"}, "values": {"band_gap_eV": 0.0}, "ground_state": {"method": "r²SCAN", "program": "dft", "energy_above_hull_meV_per_atom": 125, "band_gap_eV": 0.0, "magnetic_order": "ferrimagnetic", "kind_of_order_is_decided_in_this_method": false}, "notes_on_the_results": {"notes": ["Neither spin has a gap at the Fermi level in HSE06.", "The remaining notes are on the crystal's structure and ground state.", "The magnetic order is undecided, since most of the net moment is that of Cr spins, alone or in chains or layers, on which the other spins' couplings largely cancel, and no order was obtained that differs only in that these alternate.", "In its magnetic order, a distortion strains the crystal by up to 0.5% and shifts atoms by up to 0.08 Å, which is averaged out in the structure that is given."]}, "run_times": {"this_property": ["HSE06 single point with band energies (8 atoms, 128 k-points, bands at 11 k-points, spin-polarised): 90 s on 16 vCPUs (AMD EPYC).", "HSE06 single point (8 atoms, 128 k-points, spin-polarised): 57 s on 16 vCPUs (AMD EPYC).", "Together these used 39 vCPU-minutes."]}}